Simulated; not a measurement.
{"material": "amorphous SiO₂/largely crystalline HfO₂ with an oxide layer of 50% Tb and 50% Zr", "family": "dipole layers between amorphous silica and largely crystalline hafnia", "design": {"dopant": "Zr", "codopant": "Tb", "share": 50}, "added_cations_1e14_per_cm2": {"Tb": 3.63, "Zr": 3.63}, "method": "Learned potentials made this structure. NEP89 quenched the two films, and PET-MAD relaxed them, and then, with every mass set to 25 u, melted the middle of the stack at 5000 K, held it at 3200 K for 4.5 ps, cooled it to 1400 K in 9 ps and then to 100 K, and relaxed it. r²SCAN in our DFT code at 500 eV (PAW, Γ point, dipole correction) then relaxed it for up to 12 steps, towards 0.12 eV/Å. Atoms tagged 0 stayed where the potentials put them, and those tagged 2 moved as one body. The undoped stacks' and crystalline oxides' values were calculated beforehand in our DFT code, with the same PAW files. A threshold shift is the vacuum step of a blank, which is the same stack with a layer of HfO₂, less this stack's. The learned potential is poor for open 4f shells, so it melted Y in place of Tb, and only the DFT relaxation tells the two apart. There Tb is trivalent, with its 4f electrons held in the core, so their levels are left out of the gap.", "check_against_measurements": "This method missed its check: for six elements, differences between mean shifts were 0.32 V off, where 0.25 was allowed and predicting no change gives 0.44. That supports a large change's direction, and not its size. The other quantities are unchecked. No measured shift was compared for Tb. No measured shift was compared for Zr.", "limits": "There is no silicon channel, gate metal or fixed charge, and the layer was put at the interface by hand. The potentials have no explicit long-range electrostatics. PET-MAD's energies favour large dipoles more than r²SCAN's do, so it probably exaggerates differences between layers. The slab's free faces can set its gap. The melt's height is fixed by an assumed volume for each oxide, which the added thickness mostly repeats.", "note": "This is one small glass. Its step scatters from glass to glass by 0.6 to 1.2 V, depending on the layer, so only the mean of many is a prediction. A state's shares are as our DFT code divides it among the atoms, and another division would give other shares.", "caution": "Some of these results are doubtful; see the notes after them.", "zero_of_the_shifts": "The blank only adds HfO₂ to HfO₂, which should shift nothing, yet its vacuum step lies 0.26 ± 0.05 V from that of the stack with no layer, for an unknown cause. So the zero of these shifts is unsure by about that much, and those from the blank were mostly more negative than the measured ones.", "threshold_shift_of_all_cells_V": {"mean": -0.348, "standard_error": 0.06, "cells": 125, "mean_from_the_stack_with_no_layer": -0.085}, "r2SCAN": {"vacuum_step_hafnia_less_silica_eV": -1.863, "slab_gap_eV": 3.652, "highest_filled_state_shares": {"O": 0.93, "Si": 0.03, "Hf": 0.0, "Tb": 0.04, "Zr": 0.0}, "lowest_empty_state_shares": {"O": 0.4, "Si": 0.0, "Hf": 0.6, "Tb": 0.0, "Zr": 0.0}, "threshold_shift_V": 0.338, "largest_force_left_eV_per_angstrom": 0.063, "dopants": {"Tb": {"effective_coordination_number": 4.88, "oxygen_bond_angstrom": 2.248, "share_of_its_oxygens_on_Si": 0.28, "share_of_its_oxygens_on_Hf": 0.78}, "Zr": {"effective_coordination_number": 5.29, "oxygen_bond_angstrom": 2.086, "share_of_its_oxygens_on_Si": 0.33, "share_of_its_oxygens_on_Hf": 0.71}}, "Si_O_Si_bridges": 42, "oxygens_on_one_Si": 12, "O_O_bonds": 0}, "structure_from_the_learned_potentials": {"cell_angstrom": [10.5, 10.5, 29.0], "elements": "O Si Si O O O Si O O O O Si O Si Si O Si Si O O O Si Si O O O O O O O O O Si O O O Si Si O O O Si O O O O Si O Si O Si O O O O Si O O Si Si O O Si Si O O Si O Si O O O Hf O O Hf O O Hf O O O Hf Hf Hf O O Hf O O Hf O O Hf O O O Hf O O O O O O Hf Hf O O O O O O O O O O O Hf Hf O O O O O O Hf Hf O O Hf O O Hf Hf Hf O O O O Hf O Hf Hf Hf O Tb O O O Zr O O O Tb O Zr O O O O Tb O Zr Tb O Zr", "tags": "1101111001111010111110111011011110010100000000110000011001111100100100001221221122211221221112221111111221112112122212211121221222112222211112211111111111111111111111", "positions_angstrom": [[1.174, 2.202, 9.33], [1.255, 8.624, 9.349], [0.545, 3.571, 8.68], [3.216, 3.212, 10.204], [0.089, 4.655, 9.878], [9.461, 6.859, 11.685], [6.36, 3.122, 10.969], [4.433, 6.752, 5.093], [5.133, 9.379, 5.589], [0.373, 7.316, 9.62], [4.91, 5.519, 9.372], [8.296, 7.639, 10.777], [10.196, 2.275, 12.524], [8.955, 9.348, 6.729], [5.821, 9.157, 11.624], [5.259, 4.156, 5.149], [0.145, 6.118, 10.683], [6.708, 9.648, 14.423], [9.136, 6.328, 18.505], [5.756, 1.909, 10.05], [6.802, 7.825, 11.437], [8.358, 6.497, 7.983], [2.815, 9.554, 11.544], [4.936, 2.207, 14.134], [3.538, 0.843, 9.164], [4.256, 7.725, 7.53], [8.466, 6.551, 9.575], [0.472, 8.857, 15.041], [6.817, 6.023, 7.906], [0.954, 5.53, 14.333], [1.121, 1.054, 14.818], [3.747, 6.045, 12.825], [5.144, 0.622, 9.285], [9.848, 2.943, 7.705], [9.446, 10.3, 7.943], [5.697, 9.886, 10.186], [4.066, 5.213, 5.527], [2.562, 1.749, 10.087], [5.896, 3.523, 7.559], [5.955, 1.586, 5.634], [10.474, 4.151, 5.416], [6.244, 3.152, 6.013], [1.408, 8.662, 7.766], [2.59, 8.597, 5.526], [10.284, 9.016, 5.804], [8.441, 7.936, 7.303], [5.215, 1.502, 15.534], [9.062, 1.298, 10.128], [6.064, 0.06, 6.247], [7.864, 3.404, 5.826], [1.165, 8.214, 6.233], [2.559, 4.74, 5.079], [1.379, 4.453, 7.582], [8.567, 9.098, 10.137], [2.652, 8.787, 10.128], [1.242, 4.994, 6.031], [0.971, 6.608, 6.062], [2.696, 6.232, 9.389], [8.898, 1.646, 11.751], [9.449, 10.339, 9.56], [8.782, 0.186, 12.385], [6.99, 4.125, 9.839], [9.262, 3.897, 6.491], [3.867, 6.323, 8.32], [2.476, 0.694, 11.418], [5.434, 0.229, 7.747], [4.122, 8.143, 5.932], [1.429, 5.994, 11.683], [6.134, 4.733, 8.62], [9.126, 5.378, 7.133], [7.634, 10.082, 6.09], [3.843, 5.244, 7.126], [1.644, 5.297, 16.252], [5.585, 7.638, 22.104], [5.584, 10.362, 21.911], [9.295, 8.114, 15.934], [9.084, 7.638, 22.103], [7.336, 5.152, 23.866], [0.535, 2.355, 18.234], [3.785, 8.927, 19.883], [9.087, 10.361, 21.911], [0.334, 2.711, 23.916], [9.084, 3.859, 23.492], [9.092, 4.963, 19.895], [7.468, 7.386, 18.426], [3.833, 5.153, 23.866], [9.082, 2.388, 22.103], [2.06, 4.882, 19.817], [3.834, 7.961, 23.918], [7.334, 2.71, 23.921], [9.158, 10.35, 19.693], [0.24, 8.993, 19.977], [6.461, 0.461, 15.371], [9.086, 9.108, 23.494], [0.335, 7.96, 23.917], [0.335, 10.403, 23.868], [1.98, 0.88, 18.02], [3.945, 1.913, 18.16], [2.461, 3.283, 18.68], [0.152, 6.754, 16.556], [7.559, 3.982, 19.212], [0.14, 3.748, 19.625], [2.688, 3.692, 12.682], [0.333, 5.153, 23.866], [2.085, 3.858, 23.492], [4.343, 4.06, 13.832], [5.1, 3.257, 19.164], [9.259, 8.841, 17.795], [7.334, 10.401, 23.868], [1.974, 5.988, 18.176], [0.521, 3.587, 16.644], [9.086, 5.112, 21.908], [7.227, 9.033, 19.513], [2.085, 10.361, 21.911], [5.585, 5.112, 21.91], [5.585, 2.387, 22.105], [7.275, 6.293, 20.282], [5.585, 3.859, 23.493], [7.334, 6.523, 22.392], [0.457, 6.232, 20.288], [3.107, 6.913, 15.465], [0.369, 1.026, 20.193], [2.085, 2.387, 22.103], [5.578, 5.315, 14.875], [3.834, 2.711, 23.918], [3.834, 1.272, 22.394], [5.42, 9.968, 19.92], [7.335, 7.96, 23.92], [2.084, 5.112, 21.909], [2.085, 9.108, 23.493], [7.434, 1.004, 20.263], [3.826, 5.796, 20.256], [0.334, 6.522, 22.391], [5.585, 9.109, 23.494], [0.333, 1.272, 22.393], [2.084, 7.639, 22.101], [3.834, 10.402, 23.869], [5.502, 0.536, 18.305], [3.873, 0.818, 16.191], [2.076, 10.042, 19.723], [3.725, 1.001, 20.142], [7.334, 1.273, 22.394], [3.834, 6.523, 22.392], [5.624, 5.058, 19.704], [7.583, 2.603, 11.891], [2.067, 10.07, 16.117], [6.359, 9.996, 12.883], [9.234, 1.284, 18.174], [4.25, 8.97, 12.052], [2.14, 6.92, 13.546], [1.85, 8.855, 17.973], [5.676, 6.368, 18.077], [8.276, 9.239, 14.598], [0.035, 10.291, 13.427], [7.442, 7.282, 16.409], [5.271, 6.836, 15.909], [5.548, 2.568, 16.73], [5.264, 3.97, 11.836], [1.796, 8.933, 12.677], [5.638, 8.508, 14.911], [7.104, 2.097, 18.305], [0.47, 9.925, 9.958], [3.303, 4.984, 11.041], [1.11, 3.113, 13.995], [2.956, 4.018, 15.36], [0.493, 7.481, 18.525]]}, "structure_after_r2SCAN": {"cell_angstrom": [10.5, 10.5, 29.0], "elements": "O Si Si O O O Si O O O O Si O Si Si O Si Si O O O Si Si O O O O O O O O O Si O O O Si Si O O O Si O O O O Si O Si O Si O O O O Si O O Si Si O O Si Si O O Si O Si O O O Hf O O Hf O O Hf O O O Hf Hf Hf O O Hf O O Hf O O Hf O O O Hf O O O O O O Hf Hf O O O O O O O O O O O Hf Hf O O O O O O Hf Hf O O Hf O O Hf Hf Hf O O O O Hf O Hf Hf Hf O Tb O O O Zr O O O Tb O Zr O O O O Tb O Zr Tb O Zr", "tags": "1101111001111010111110111011011110010100000000110000011001111100100100001221221122211221221112221111111221112112122212211121221222112222211112211111111111111111111111", "positions_angstrom": [[1.215, 2.206, 9.313], [1.313, 8.616, 9.35], [0.545, 3.571, 8.68], [3.251, 3.196, 10.231], [0.113, 4.647, 9.891], [9.508, 6.804, 11.687], [6.472, 3.126, 10.933], [4.433, 6.752, 5.093], [5.133, 9.379, 5.589], [0.43, 7.324, 9.672], [4.921, 5.517, 9.371], [8.361, 7.62, 10.789], [10.352, 2.329, 12.474], [8.955, 9.348, 6.729], [5.921, 9.16, 11.608], [5.259, 4.156, 5.149], [0.218, 6.1, 10.708], [6.918, 9.657, 14.379], [9.403, 6.27, 18.425], [5.849, 1.895, 10.053], [6.859, 7.802, 11.438], [8.358, 6.497, 7.983], [2.899, 9.556, 11.515], [5.241, 2.28, 14.056], [3.597, 0.831, 9.222], [4.256, 7.725, 7.53], [8.495, 6.568, 9.564], [0.65, 8.937, 15.022], [6.817, 6.023, 7.906], [1.174, 5.534, 14.323], [1.375, 1.078, 14.788], [3.909, 6.075, 12.74], [5.207, 0.62, 9.294], [9.848, 2.943, 7.705], [9.446, 10.3, 7.943], [5.793, 9.873, 10.162], [4.066, 5.213, 5.527], [2.586, 1.746, 10.093], [5.896, 3.523, 7.559], [5.955, 1.586, 5.634], [10.474, 4.151, 5.416], [6.244, 3.152, 6.013], [1.408, 8.662, 7.766], [2.59, 8.597, 5.526], [10.284, 9.016, 5.804], [8.441, 7.936, 7.303], [5.499, 1.543, 15.442], [9.142, 1.288, 10.145], [6.064, 0.06, 6.247], [7.864, 3.404, 5.826], [1.165, 8.214, 6.233], [2.559, 4.74, 5.079], [1.379, 4.453, 7.582], [8.646, 9.103, 10.205], [2.729, 8.794, 10.102], [1.242, 4.994, 6.031], [0.971, 6.608, 6.062], [2.708, 6.233, 9.394], [9.019, 1.696, 11.755], [9.507, 10.33, 9.563], [8.89, 0.284, 12.476], [7.055, 4.13, 9.788], [9.262, 3.897, 6.491], [3.867, 6.323, 8.32], [2.481, 0.68, 11.433], [5.434, 0.229, 7.747], [4.122, 8.143, 5.932], [1.51, 5.961, 11.694], [6.134, 4.733, 8.62], [9.126, 5.378, 7.133], [7.634, 10.082, 6.09], [3.843, 5.244, 7.126], [1.924, 5.309, 16.196], [5.877, 7.494, 22.018], [5.875, 10.217, 21.825], [9.527, 8.128, 15.9], [9.376, 7.493, 22.017], [7.628, 5.007, 23.78], [0.841, 2.295, 18.101], [4.065, 8.841, 19.759], [9.379, 10.216, 21.826], [0.626, 2.566, 23.83], [9.376, 3.714, 23.407], [9.38, 4.877, 19.796], [7.718, 7.299, 18.381], [4.125, 5.008, 23.78], [9.374, 2.243, 22.017], [2.337, 4.815, 19.722], [4.125, 7.816, 23.832], [7.626, 2.566, 23.835], [9.46, 10.262, 19.587], [0.534, 8.901, 19.934], [6.757, 0.51, 15.292], [9.378, 8.963, 23.408], [0.627, 7.815, 23.831], [0.627, 10.258, 23.782], [2.292, 0.827, 17.924], [4.246, 1.86, 18.073], [2.762, 3.236, 18.578], [0.394, 6.773, 16.491], [7.858, 3.912, 19.075], [0.424, 3.666, 19.499], [2.869, 3.721, 12.716], [0.625, 5.008, 23.78], [2.377, 3.713, 23.406], [4.566, 4.107, 13.782], [5.415, 3.136, 19.128], [9.497, 8.817, 17.784], [7.626, 10.256, 23.782], [2.24, 5.968, 18.12], [0.799, 3.565, 16.543], [9.378, 4.967, 21.822], [7.468, 8.924, 19.475], [2.377, 10.216, 21.825], [5.877, 4.968, 21.824], [5.877, 2.242, 22.019], [7.56, 6.173, 20.208], [5.877, 3.714, 23.407], [7.626, 6.378, 22.306], [0.725, 6.134, 20.21], [3.313, 6.955, 15.399], [0.669, 0.927, 20.106], [2.377, 2.242, 22.017], [5.834, 5.394, 14.763], [4.126, 2.566, 23.833], [4.126, 1.127, 22.308], [5.687, 9.893, 19.818], [7.627, 7.815, 23.834], [2.375, 4.967, 21.824], [2.376, 8.963, 23.408], [7.741, 0.905, 20.158], [4.115, 5.688, 20.173], [0.625, 6.378, 22.306], [5.877, 8.964, 23.408], [0.625, 1.127, 22.307], [2.376, 7.494, 22.015], [4.126, 10.257, 23.783], [5.779, 0.453, 18.194], [4.161, 0.843, 16.074], [2.36, 9.975, 19.625], [4.016, 0.908, 20.067], [7.625, 1.128, 22.308], [4.126, 6.378, 22.306], [5.914, 4.944, 19.624], [7.712, 2.667, 11.86], [2.374, 10.026, 16.007], [6.497, 9.993, 12.851], [9.567, 1.202, 18.068], [4.342, 9.033, 12.046], [2.324, 6.929, 13.499], [2.09, 8.822, 17.89], [5.94, 6.265, 18.012], [8.46, 9.171, 14.536], [0.247, 10.358, 13.366], [7.658, 7.29, 16.375], [5.522, 6.848, 15.875], [5.821, 2.574, 16.667], [5.374, 3.985, 11.776], [1.908, 8.896, 12.645], [5.82, 8.571, 14.929], [7.416, 2.006, 18.178], [0.536, 9.93, 9.942], [3.393, 4.976, 11.017], [1.252, 3.145, 13.988], [3.263, 4.068, 15.362], [0.749, 7.435, 18.463]]}, "notes_on_the_results": {"known_limit": "Where our DFT code holds a lanthanide's 4f shell in the core, it uses pslibrary's PAW files with an added f projector. That projector was set by agreement with VASP, so a repeat in VASP isn't wholly independent. "}, "run_times": ["melt and quench of 2 cells with the learned potential PET-MAD, 64 runs (166 atoms): 2,493 to 5,575 s each on 4 vCPUs (AMD EPYC, Intel Xeon).", "r²SCAN relaxation in our DFT code, 127 runs (166 atoms): 112 to 939 s each on 16 vCPUs (AMD EPYC, Intel Xeon).", "HSE06 single point in our DFT code, 4 runs (166 atoms): 434 to 899 s each on 16 vCPUs (AMD EPYC, Intel Xeon)."]}